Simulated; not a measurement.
{"formula": "NaSi", "space_group": "C2/c", "property": "phonon spectrum", "method": {"name": "harmonic phonons by finite displacements in r²SCAN", "program": "The DFT code for the forces and phonopy 4.13 for the interpolation, with our own scripts for the force constants and sums", "known_error": "In our tests of r²SCAN on insulators without moments, the highest optical frequency at Γ, without any longitudinal shift, was typically 1.3% from the measured one (91 crystals) and the entropy at 298 K 1.2% (62), with nine in ten within about 6 and 4%, but one soft polar mode was 30% too low."}, "notes": ["The force constants are from frozen waves at 6 distinct wavevectors, on a superlattice that is at least 12 Å across.", "The LO–TO splitting is from Born charges and ε∞ found by perturbation theory with r²SCAN.", "The sums over the modes are given whether or not the crystal survives to each temperature, and leave out anharmonicity and thermal expansion.", "An instability between the calculated wavevectors could be missed, as could a weak one to a uniform strain.", "The Debye temperature is that of a Debye spectrum with the same mean frequency, and can lie far from the usual one, which rests on the sound waves.", "The dispersion's lines are in the reciprocal axes of the conventional cell, and run from Γ up to the wave that doubles the primitive cell. A point with * is interpolated, which is least sure for the lowest branches, and can make a real mode imaginary. At ζ = 0 the longitudinal modes have their shift for that direction.", "Wavevectors q are in the reciprocal axes of the conventional cell.", "The remaining notes are on the crystal's structure and ground state.", "The gap in r²SCAN is typically 20 to 30% too narrow, by our tests."], "caution": "Some of these results are doubtful; see the notes after them.", "values": {"has_imaginary_modes": null, "highest_frequency_cm-1": 505, "optical_frequencies_at_gamma_cm-1": [59, 72, 76, 77, 79, 80, 87, 92, 98, 99, 104, 111, 112, 114, 116, 125, 128, 136, 139, 150, 151, 152, 158, 159, 160, 170, 171, 175, 188, 194, 205, 210, 214, 291, 296, 318, 325, 357, 357, 376, 379, 398, 402, 504, 504], "frequencies_at_zone_boundary_cm-1": {"q = (1, 0, 0)": [14, 58, 61, 66, 74, 75, 76, 80, 83, 100, 100, 104, 110, 114, 115, 118, 118, 122, 122, 126, 128, 132, 139, 141, 150, 156, 159, 167, 172, 178, 186, 192, 192, 205, 210, 219, 292, 295, 321, 322, 356, 358, 377, 380, 396, 402, 504, 505], "q = (1/2, 1/2, 1/2)": [32, 47, 50, 61, 69, 72, 76, 80, 90, 92, 93, 102, 105, 111, 114, 119, 121, 121, 126, 127, 132, 132, 144, 146, 155, 159, 165, 165, 169, 170, 177, 184, 198, 206, 212, 230, 288, 288, 320, 321, 358, 360, 377, 378, 395, 400, 504, 504], "q = (1/2, 1/2, 0)": [41, 45, 50, 58, 68, 76, 78, 82, 86, 93, 97, 98, 106, 106, 114, 116, 116, 125, 127, 130, 134, 143, 145, 150, 152, 154, 158, 160, 169, 171, 183, 188, 192, 194, 224, 228, 286, 290, 320, 322, 359, 359, 377, 379, 398, 398, 504, 505], "q = (0, 0, 1/2)": [45, 45, 47, 47, 72, 72, 76, 76, 85, 85, 92, 92, 98, 98, 108, 108, 122, 122, 128, 128, 136, 136, 147, 147, 154, 154, 160, 160, 172, 172, 183, 183, 206, 206, 220, 220, 293, 293, 321, 321, 357, 357, 379, 379, 401, 401, 504, 504], "q = (1, 0, 1/2)": [54, 54, 61, 61, 78, 78, 86, 86, 92, 92, 100, 100, 109, 109, 113, 113, 117, 117, 127, 127, 133, 133, 134, 134, 149, 149, 166, 166, 171, 171, 191, 191, 199, 199, 216, 216, 293, 293, 321, 321, 357, 357, 379, 379, 400, 400, 504, 504]}, "dispersion_cm-1": {"(ζ, 0, 0)": {"ζ = 0": [0, 0, 0, 59, 72, 76, 77, 79, 82, 87, 93, 98, 99, 104, 111, 112, 116, 118, 126, 128, 139, 147, 150, 151, 152, 158, 159, 160, 170, 171, 175, 194, 194, 210, 214, 226, 291, 296, 318, 325, 357, 357, 377, 379, 400, 402, 504, 504], "ζ = 1/2*": [25, 37, 47, 58, 71, 79, 84, 86, 88, 89, 92, 95, 103, 107, 110, 115, 118, 123, 125, 129, 134, 134, 144, 145, 146, 151, 163, 168, 171, 173, 180, 194, 199, 203, 213, 222, 291, 295, 319, 324, 357, 357, 377, 380, 400, 402, 504, 505], "ζ = 1": [14, 58, 61, 66, 74, 75, 76, 80, 83, 100, 100, 104, 110, 114, 115, 118, 118, 122, 122, 126, 128, 132, 139, 141, 150, 156, 159, 167, 172, 178, 186, 192, 192, 205, 210, 219, 292, 295, 321, 322, 356, 358, 377, 380, 396, 402, 504, 505]}, "(0, ζ, 0)": {"ζ = 0": [0, 0, 0, 59, 72, 76, 77, 80, 87, 87, 92, 99, 102, 104, 111, 115, 116, 119, 125, 128, 136, 139, 150, 151, 152, 158, 159, 164, 170, 175, 181, 188, 205, 210, 214, 214, 291, 296, 319, 325, 357, 359, 376, 379, 398, 402, 504, 504], "ζ = 1/2*": [25, 43, 50, 65, 69, 73, 79, 84, 87, 92, 98, 102, 108, 111, 113, 118, 119, 120, 125, 125, 134, 138, 144, 147, 153, 158, 161, 166, 171, 171, 176, 188, 194, 204, 214, 229, 286, 290, 319, 322, 358, 360, 376, 378, 395, 400, 504, 505], "ζ = 1": [14, 58, 61, 66, 74, 75, 76, 80, 83, 100, 100, 104, 110, 114, 115, 118, 118, 122, 122, 126, 128, 132, 139, 141, 150, 156, 159, 167, 172, 178, 186, 192, 192, 205, 210, 219, 292, 295, 321, 322, 356, 358, 377, 380, 396, 402, 504, 505]}, "(0, 0, ζ)": {"ζ = 0": [0, 0, 0, 59, 72, 76, 77, 79, 81, 87, 92, 98, 99, 104, 111, 112, 115, 116, 128, 132, 139, 146, 150, 151, 152, 158, 159, 160, 170, 171, 175, 189, 194, 210, 214, 227, 291, 296, 318, 325, 357, 357, 379, 379, 398, 402, 504, 504], "ζ = 1/4*": [25, 25, 42, 56, 65, 75, 76, 78, 82, 87, 89, 97, 100, 101, 109, 111, 119, 123, 128, 130, 133, 145, 146, 150, 152, 157, 157, 161, 169, 175, 178, 187, 199, 209, 215, 225, 292, 295, 319, 324, 357, 357, 379, 379, 399, 402, 504, 504], "ζ = 1/2": [45, 45, 47, 47, 72, 72, 76, 76, 85, 85, 92, 92, 98, 98, 108, 108, 122, 122, 128, 128, 136, 136, 147, 147, 154, 154, 160, 160, 172, 172, 183, 183, 206, 206, 220, 220, 293, 293, 321, 321, 357, 357, 379, 379, 401, 401, 504, 504]}}, "density_of_states": {"bin_width_cm-1": 40, "percent_of_modes": [3, 12, 21, 20, 14, 6, 0, 5, 7, 7, 1, 0, 4]}, "mean_frequency_cm-1": 188, "mean_frequency_by_element_cm-1": {"Na": 135, "Si": 242}, "debye_temperature_of_the_mean_frequency_K": 361, "widest_gap_cm-1": 102, "branch_groups": [{"branches": 36, "range_cm-1": [0, 230], "kinetic_energy_percent": {"Na": 66, "Si": 34}}, {"branches": 2, "range_cm-1": [286, 296], "kinetic_energy_percent": {"Si": 94}}, {"branches": 2, "range_cm-1": [318, 325], "kinetic_energy_percent": {"Si": 95}}, {"branches": 2, "range_cm-1": [356, 360], "kinetic_energy_percent": {"Si": 98}}, {"branches": 2, "range_cm-1": [376, 380], "kinetic_energy_percent": {"Si": 99}}, {"branches": 2, "range_cm-1": [395, 402], "kinetic_energy_percent": {"Si": 98}}, {"branches": 2, "range_cm-1": [504, 505], "kinetic_energy_percent": {"Si": 100}}], "zero_point_energy_meV_per_atom": 35.0, "vibrational_free_energy_meV_per_atom": {"50 K": 34, "100 K": 30, "200 K": 11, "298 K": -19, "600 K": -153, "1000 K": -388}, "vibrational_entropy_J_per_K_mol_atoms": {"50 K": 4.2, "100 K": 12.1, "200 K": 24.7, "298 K": 33.5, "600 K": 50.1, "1000 K": 62.6}, "isochoric_heat_capacity_J_per_K_mol_atoms": {"50 K": 7.8, "100 K": 15.1, "200 K": 20.9, "298 K": 22.8, "600 K": 24.4, "1000 K": 24.7}, "isochoric_specific_heat_at_298_K_J_per_g_K": 0.894, "mean_on_site_force_constant_N_per_m": {"Na": 28, "Si": 131}, "rms_displacement_along_one_axis_at_298_K_Å": null, "rms_displacement_along_one_axis_at_0_K_Å": null, "rms_displacement_by_axis_at_298_K_Å": null}, "structure": {"cell": {"a": 12.094, "b": 6.429, "c": 11.061, "beta": 118.25}, "sites": [["Na", "8f", 0.1455, 0.1643, 0.1439], ["Na", "8f", 0.1348, 0.4093, 0.4563], ["Si", "8f", 0.0644, 0.3027, 0.6912], ["Si", "8f", 0.0951, 0.0444, 0.8583]], "relaxed_in": "r²SCAN", "starting_structure": "a calculated one from the Materials Project"}, "measured": ["The measured highest Raman-active phonon that isn't an LO mode is 480 cm⁻¹, at room temperature, by Raman spectroscopy, on a powder (Quesada Cabrera et al., Journal of Solid State Chemistry, 2009).", "A measured frequency includes anharmonicity, which a harmonic one leaves out, and a mode that the measurement doesn't see can lie higher."], "ground_state": {"method": "r²SCAN", "program": "dft", "energy_above_hull_meV_per_atom": 0, "magnetic_order": "none"}, "notes_on_the_results": {"notes": ["The mode of 14 cm⁻¹ at the zone-boundary point q = (1, 0, 0) is within the calculation's noise of zero, and so might be imaginary.", "The optical frequencies at Γ are without the shift of the longitudinal modes, which takes none above the highest.", "The zone's boundary is listed only where a wave doubles the cell. The softest mode there has 57% of its kinetic energy on Si and 43% on Na.", "A mode at Γ or on the zone's boundary is too soft, beside the calculation's noise, to be sure of its frequency or that it's real, so the displacements are unsettled and may be far off, and the sums at 50 to 200 K are less sure than the rest.", "The remaining notes are on the crystal's structure and ground state.", "The crystal's relaxation moved far from the starting structure."]}, "run_times": {"this_property": ["r²SCAN single point, 109 runs: from 7 s (16 atoms, 96 k-points) to 54 s (32 atoms, 48 k-points) on 16 vCPUs, summing to 39 min.", "r²SCAN DFPT permittivity and Born charges with their ground state (16 atoms, 48 k-points, further k-points of its own for the field's response): 33 s on 16 vCPUs (AMD EPYC).", "phonopy, phonon spectrum and thermal properties from given force constants (16 atoms): 6 s on 4 vCPUs (AMD EPYC).", "phonopy, phonon density of states from given force constants (16 atoms): 4 s on 4 vCPUs (AMD EPYC).", "phonopy, phonon dispersion from given force constants (16 atoms): 2 s on 4 vCPUs (AMD EPYC).", "Together these used 10 vCPU-hours."]}}